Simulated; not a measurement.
{"formula": "Dy2ZnS4", "space_group": "Pnma", "property": "band gap", "method": {"name": "HSE06, without phonons or spin–orbit coupling", "program": "our DFT code", "known_error": "In our tests on six semiconductors with 4f electrons in the core, HSE06's gap was narrower than the measured one, mostly an edge of absorption, by 0.35 eV on average and by up to 0.6."}, "notes": ["Real 4f levels can lie within the gap, and absorb light below it.", "The remaining notes are on the crystal's structure and ground state.", "Dy is calculated as trivalent, with its 4f electrons held in the core, so their moment and levels are left out. Its PAW file is pslibrary's, regenerated with an added f projector that was set by agreement with VASP."], "caution": "The crystal's structure or ground state is in some doubt; see the notes after the results.", "values": {"band_gap_eV": 3.32, "gap_type": "direct", "valence_top_at": "Γ", "conduction_bottom_at": "Γ", "least_direct_gap_eV": 3.32}, "measured": ["Measured on ZnDy2S4 (orthorhombic): band gap 3.1 eV."], "structure": {"cell": {"a": 13.49, "b": 7.879, "c": 6.301}, "sites": [["Dy", "4a", 0, 0, 0], ["Dy", "4c", 0.2336, 0.25, 0.4939], ["Zn", "4c", 0.4081, 0.25, 0.911], ["S", "4c", 0.069, 0.25, 0.7419], ["S", "4c", 0.4098, 0.25, 0.2731], ["S", "8d", 0.1681, 0.5154, 0.2454]], "relaxed_in": "r²SCAN", "starting_structure": "a calculated one from the Materials Project"}, "ground_state": {"method": "r²SCAN", "program": "our DFT code", "energy_above_hull_meV_per_atom": 19, "band_gap_eV": 2.72, "magnetic_order_without_4f_moments": "none"}, "notes_on_the_results": {"notes": ["The remaining notes are on the crystal's structure and ground state.", "Learned potentials relaxed some other structures of this formula and put them higher, and DFT didn't calculate them, so one may still be lower."]}, "run_times": {"this_property": ["Our DFT code, HSE06 single point with band energies (28 atoms, 18 k-points, bands at 6 k-points): 6.0 min on 32 vCPUs (AMD EPYC)."]}}